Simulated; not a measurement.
{"title": "On δ-ZnCl₂(100), one Zn atom takes 2 PMe₃", "sort": "ligand addition", "process": "A model of a step in thermal atomic layer etching. Materials and reagents are varied systematically, so this pair needn't be a known or workable etch.", "surface": "δ-ZnCl₂(100). The reacting atom is one of the top Zn atoms, chosen for its low coordination. It starts with 4 Cl as neighbours, of which no Cl is terminal.", "notation": "Each energy is that of its equation's right side less the left, so it's negative where energy is released. What isn't in square brackets is a gas. PMe₃ is trimethylphosphine.", "series": [{"series": "On chlorides, heavier halides and chlorinated surfaces, a metal atom takes 2 PMe₃", "what_changes": "the surface", "here": "δ-ZnCl₂(100)"}, {"series": "On δ-ZnCl₂(100), one Zn atom takes 2 of a neutral base", "what_changes": "the ligand", "here": "PMe₃"}, {"series": "On δ-ZnCl₂(100), one Zn atom takes one PMe₃ after another", "what_changes": "their number", "here": 2}], "method": {"slab": "The slab was cut from the crystal, at r²SCAN+rVV10's lattice, as a stoichiometric and nonpolar one whose ending the learned potential PET-MAD chose. Both its sides were relaxed in r²SCAN+rVV10 before its lowest atoms were held. For this record DFT relaxed all but the 25 held atoms of the slab's 72 (Zn₂₄Cl₄₈), in a periodic cell of 14.26 by 14.26 Å at 64° (1.82 nm²) that is 30 Å high.", "dft": "Plane-wave PAW DFT in our DFT code, with a cutoff of 570 eV (around which the plane waves fade out), the Γ point alone, Gaussian smearing of 0.02 eV and a dipole correction. Each gas is one molecule in a box, at the same cutoff. Structures were converged on r²SCAN+rVV10's own forces, to 0.03 eV/Å unless a doubt says otherwise, by our optimiser, in which a learned potential only chooses the next point. Each energy is then a single point with a search for lower electronic states, magnetic ones included. The values in HSE06-D3(BJ), rev-vdW-DF2, RPBE and ωB97M-V are such single points on r²SCAN+rVV10's structures, and not those methods' own minima or saddles. RPBE has no dispersion term, so can put a state that dispersion binds, as it does a large adsorbed molecule, far too high.", "search": "Each changed surface was searched with the potential PET-MAD-S 1.6, learned from r²SCAN without spin, with D3(BJ) added, in 144 to 960 relaxations from random starts, short hot dynamics, ligands placed anew and hops of anions. Only forms in which every ligand is whole and bonded to the reacting atom, and no other metal atom has moved by over 1.6 Å, were counted. Those counts include a deeper search, from new starts and with more moves of anions, for the surface with 2 PMe₃ on its Zn atom and the surface without its Zn atom and 2 Cl. The vacancy was also searched without the limit on moves. Molecules' shapes and spins were searched with the learned potential OrbMol-v2. DFT relaxed the lowest one or few of each, and its own lowest is given. A lower form may exist.", "crystal": "The bulk crystal is ZnCl₂ in the space group Pna2_1, relaxed in r²SCAN+rVV10, with a 4×3×4 mesh of k-points."}, "known_errors": ["This sort of step hasn't been checked against measurements on surfaces.", "A search with twice the effort and another seed led DFT to a form of one of the changed surfaces over 0.1 eV lower in 11 of 46 repeated cases (by up to 1.33 eV). Those repeats were made without any deeper search. On halides, slabs with 1.5 to 2.1 times the atoms changed 12 cases' energies by 0.076 eV on average (2.1% of their mean size), and by at most 0.22. VASP, on the same structures and where it found the same total moments, changed 26 cases' energies by 0.035 eV on average (1.3% of their mean size), and by at most 0.18. A finer k-mesh changed 24 cases' energies by 0.007 eV on average (0.2% of their mean size), and by at most 0.08.", "With two or more ligands on the atom, one search alone can miss a far lower form. ", "Molecules and crystals passed our check of the changes between like cases, against measured or tabulated enthalpies, which include the vibrations that these energies lack. r²SCAN+rVV10's mean errors, with their shares of the enthalpies' mean size, were 0.17 eV (5%) for 19 sublimations of halides, 0.10 eV (9%) for 13 gaseous dimers and adducts, 0.31 eV (33%) for 9 gas reactions that each exchange two to four F for Cl (half of it from InF₃ alone) and 0.33 eV (35%) for 4 reactions that form gaseous acetylacetonates. In the first two groups its values mostly lie above the enthalpies. On r²SCAN+rVV10's structures the four shares were 4, 8, 50 and 52% in HSE06-D3(BJ); 11, 10, 39 and 46% in rev-vdW-DF2; 43, 42, 41 and 53% in RPBE; 4, 5, 35 and 24% in ωB97M-V.", "Energies are electronic ones, extrapolated to no smearing, with no zero-point, thermal or entropy terms and no spin–orbit coupling. They hold for this slab and coverage, and the slab's size wasn't varied for this case.", "These are differences between minima. No barrier was calculated, nor any decomposition of the ligands, and each gas is the one written molecule, though some would condense or form larger ones."], "values": [{"quantity": "energy to take up the last ligand", "definition": "[the surface with 1 PMe₃ on its Zn atom] + PMe₃ → [the surface with 2 PMe₃ on its Zn atom]", "eV": {"r²SCAN+rVV10": -0.75, "HSE06-D3(BJ)": -0.81, "rev-vdW-DF2": -0.66, "RPBE": 0.38, "ωB97M-V": -0.81}, "agreement": "The 4 methods with dispersion agree on the sign, and span 0.15 eV, or 20% of r²SCAN+rVV10's value. RPBE, without dispersion, has the opposite sign to r²SCAN+rVV10."}, {"quantity": "energy for the atom to leave with its ligands", "definition": "[the surface with 2 PMe₃ on its Zn atom] → [the surface without its Zn atom and 2 Cl] + ZnCl₂(PMe₃)₂", "eV": {"r²SCAN+rVV10": 2.18, "HSE06-D3(BJ)": 2.39, "rev-vdW-DF2": 1.98, "RPBE": -0.19, "ωB97M-V": 2.38}, "agreement": "The 4 methods with dispersion agree on the sign, and span 0.41 eV, or 19% of r²SCAN+rVV10's value. RPBE, without dispersion, has the opposite sign to r²SCAN+rVV10."}, {"quantity": "energy for the atom to leave as its plain halide", "definition": "[the starting surface] → [the surface without its Zn atom and 2 Cl] + ZnCl₂", "eV": {"r²SCAN+rVV10": 2.59, "HSE06-D3(BJ)": 2.62, "rev-vdW-DF2": 2.22, "RPBE": 1.17, "ωB97M-V": 2.52}, "agreement": "The 4 methods with dispersion agree on the sign, and span 0.40 eV, or 15% of r²SCAN+rVV10's value. RPBE, without dispersion, has the same sign as r²SCAN+rVV10."}, {"quantity": "energy of the whole removal from this site", "definition": "[the starting surface] + 2 PMe₃ → [the surface without its Zn atom and 2 Cl] + ZnCl₂(PMe₃)₂", "eV": {"r²SCAN+rVV10": 0.32, "HSE06-D3(BJ)": 0.43, "rev-vdW-DF2": 0.32, "RPBE": -0.07, "ωB97M-V": 0.51}, "agreement": "The 4 methods with dispersion agree on the sign, and span 0.19 eV, or 59% of r²SCAN+rVV10's value. RPBE, without dispersion, has the opposite sign to r²SCAN+rVV10."}, {"quantity": "energy of the vacancy's healing", "definition": "[the surface without its Zn atom and 2 Cl] → [the surface without its Zn atom and 2 Cl, with its other metal atoms free to change sites]", "eV": {"r²SCAN+rVV10": -0.78, "HSE06-D3(BJ)": -0.8, "rev-vdW-DF2": -0.72, "RPBE": -0.49, "ωB97M-V": -0.75}, "agreement": "The 4 methods with dispersion agree on the sign, and span 0.08 eV, or 10% of r²SCAN+rVV10's value. RPBE, without dispersion, has the same sign as r²SCAN+rVV10."}, {"quantity": "energy of the whole removal from the bulk crystal", "definition": "[one Zn atom's share of the bulk crystal] + 2 PMe₃ → ZnCl₂(PMe₃)₂", "eV": {"r²SCAN+rVV10": -0.65, "HSE06-D3(BJ)": -0.57, "rev-vdW-DF2": -0.59, "RPBE": -0.8, "ωB97M-V": -0.44}, "agreement": "The 4 methods with dispersion agree on the sign, and span 0.21 eV, or 32% of r²SCAN+rVV10's value. RPBE, without dispersion, has the same sign as r²SCAN+rVV10."}], "notes": ["In the search for the surface with 2 PMe₃ on its Zn atom, the learned potential met a form 0.45 eV below its own lowest, in which the surface rebuilt itself, and which DFT didn't calculate. That form was passed over, so the state may be metastable.", "The energies of leaving and removal are to the vacancy at the atom's own site. Adding the energy of healing gives them once its neighbours have moved."], "states": {"about": "All of these are r²SCAN+rVV10's, unless a key names another method. An atom's number is its place in the cell, and a bonded neighbour is any atom within about 1.3 times the sum of the covalent radii. A slab's gap and edges are those of the whole thin slab at its k-points, surface states and underside included, so they aren't the material's own. Where a molecule has no bound empty level, its LUMO is a state of its box. The dipole is the whole cell's, and is positive where its positive end is on top. Numbers differ from state to state. Positions are those of the reacting atom, its ligands and their bonded neighbours, or of the atoms around a vacancy, with the vacuum along +z.", "each": [{"state": "the starting surface", "formula": "Zn₂₄Cl₄₈", "bonded_neighbours_Å": {"Zn21": "Cl45 2.27, Cl48 2.27, Cl63 2.29, Cl62 2.31"}, "bonds_that_tie_it_to_the_surface_Å": {"Zn21": [2.27, 2.27, 2.29, 2.31]}, "bader_charges_e": {"Zn21": 1.19}, "gap_eV": {"r²SCAN+rVV10": 3.82, "HSE06-D3(BJ)": 4.74}, "band_edges_from_the_vacuum_eV": {"r²SCAN+rVV10": {"highest_filled": -7.2, "lowest_empty": -3.38}, "HSE06-D3(BJ)": {"highest_filled": -7.83, "lowest_empty": -3.09}}, "dipole_e_Å": 0.49, "positions_Å": "Zn21 11.65 11.70 14.50; Cl45 13.78 12.43 14.23; Cl48 10.77 11.55 12.42; Cl62 10.35 13.33 15.52; Cl63 11.75 9.76 15.71"}, {"state": "the surface with 1 PMe₃ on its Zn atom", "formula": "Zn₂₄PC₃H₉Cl₄₈", "other_starts_relaxed_by_dft_lie_higher_by_eV": [0.0, 0.4], "bonded_neighbours_Å": {"Zn21": "P73 2.37, Cl48 2.38, Cl45 2.41, Cl62 2.48, Cl63 2.49"}, "bonds_that_tie_it_to_the_surface_Å": {"Zn21": [2.38, 2.41, 2.48, 2.49]}, "ligands'_bonds_to_metal_atoms_Å": ["PMe₃: P73–Zn21 2.37"], "rise_from_its_starting_place_Å": 0.59, "bader_charges_e": {"Zn21": 1.1, "P73": 1.79, "sum over the ligands": 0.31}, "gap_eV": {"r²SCAN+rVV10": 3.82, "HSE06-D3(BJ)": 4.65}, "dipole_e_Å": 1.32}, {"state": "the surface with 2 PMe₃ on its Zn atom", "formula": "Zn₂₄P₂C₆H₁₈Cl₄₈", "other_starts_relaxed_by_dft_lie_higher_by_eV": [0.0, 0.17, 0.3], "bonded_neighbours_Å": {"Zn21": "Cl48 2.34, Cl62 2.62, Cl63 2.65, P86 2.38, P73 2.40"}, "bonds_that_tie_it_to_the_surface_Å": {"Zn21": [2.34, 2.62, 2.65]}, "ligands'_bonds_to_metal_atoms_Å": ["PMe₃: P73–Zn21 2.40", "PMe₃: P86–Zn21 2.38"], "rise_from_its_starting_place_Å": 1.43, "bader_charges_e": {"Zn21": 0.96, "P73": 1.76, "P86": 1.76, "sum over the ligands": 0.57}, "gap_eV": {"r²SCAN+rVV10": 3.8, "HSE06-D3(BJ)": 4.73}, "band_edges_from_the_vacuum_eV": {"r²SCAN+rVV10": {"highest_filled": -5.84, "lowest_empty": -2.03}, "HSE06-D3(BJ)": {"highest_filled": -6.48, "lowest_empty": -1.75}}, "dipole_e_Å": 1.85, "positions_Å": "Zn21 10.87 11.67 15.93; Cl48 10.79 11.85 13.59; Cl62 10.18 14.19 16.05; Cl63 11.29 9.06 16.06; P73 8.94 11.38 17.33; C74 9.18 12.21 18.94; C75 7.40 12.16 16.76; C76 8.47 9.70 17.82; H77 9.54 13.23 18.78; H78 9.90 11.66 19.54; H79 8.23 12.24 19.47; H80 7.10 11.76 15.79; H81 7.56 13.23 16.67; H82 6.61 11.95 17.48; H83 7.59 9.73 18.47; H84 8.24 9.10 16.93; H85 9.30 9.22 18.34; P86 12.93 11.86 17.10; C87 12.62 11.50 18.86; C88 14.23 10.65 16.72; C89 13.73 13.49 17.18; H90 12.09 10.55 18.96; H91 12.03 12.30 19.31; H92 13.58 11.43 19.39; H93 15.17 11.00 17.14; H94 14.34 10.52 15.65; H95 13.95 9.70 17.17; H96 14.52 13.47 17.93; H97 12.99 14.25 17.45; H98 14.14 13.74 16.21"}, {"state": "PMe₃", "formula": "PC₃H₉", "bader_charges_e": {"P1": 1.6}}, {"state": "the surface without its Zn atom and 2 Cl", "formula": "Zn₂₃Cl₄₆", "other_starts_relaxed_by_dft_lie_higher_by_eV": [0.04, 0.05, 0.1, 0.15, 0.31], "bonded_neighbours_Å": {"Cl47": "Zn15 2.44, Zn20 2.44, Zn19 2.46", "Cl44": "Zn15 2.26, Zn16 2.30", "Zn15": "Cl40 2.25, Cl41 2.26, Cl44 2.26, Cl47 2.44", "Zn19": "Cl57 2.24, Cl51 2.25, Cl55 2.25, Cl47 2.46", "Zn16": "Cl39 2.25, Cl60 2.26, Cl44 2.30, Cl59 2.32", "Zn11": "Cl38 2.26, Cl45 2.29, Cl58 2.29, Cl35 2.30", "Cl60": "Zn16 2.26, Zn9 2.28", "Zn9": "Cl33 2.26, Cl60 2.28, Cl42 2.30, Cl56 2.31"}, "gap_eV": {"r²SCAN+rVV10": 3.77, "HSE06-D3(BJ)": 4.7}, "dipole_e_Å": 0.41, "positions_Å": "Zn9 18.07 11.44 13.93; Zn11 4.97 19.63 13.51; Zn15 12.40 14.30 13.36; Zn16 15.79 14.43 14.36; Zn19 8.75 14.84 13.84; Cl44 13.97 13.02 14.37; Cl47 10.38 13.01 13.81; Cl60 17.35 13.09 15.32"}, {"state": "ZnCl₂(PMe₃)₂", "formula": "ZnP₂C₆H₁₈Cl₂", "bonded_neighbours_Å": {"Zn1": "Cl2 2.24, Cl3 2.24, P17 2.34, P4 2.34"}, "bader_charges_e": {"Zn1": 0.93, "Cl2": -0.71, "Cl3": -0.71, "P4": 1.77, "P17": 1.77}, "homo_lumo_gap_eV": {"r²SCAN+rVV10": 5.15, "HSE06-D3(BJ)": 5.53}, "positions_Å": "Zn1 7.68 10.50 9.43; Cl2 6.04 10.13 7.96; Cl3 7.33 10.89 11.61; P4 8.73 8.41 9.52; C5 10.12 8.19 10.66; C6 7.45 7.30 10.16; C7 9.26 7.62 7.96; H8 10.38 7.14 10.79; H9 9.83 8.61 11.63; H10 10.99 8.73 10.30; H11 7.81 6.27 10.26; H12 6.59 7.33 9.48; H13 7.12 7.67 11.13; H14 8.44 7.68 7.25; H15 10.12 8.15 7.55; H16 9.53 6.57 8.12; P17 8.52 12.56 8.71; C18 8.92 12.76 6.95; C19 7.14 13.71 8.98; C20 9.90 13.31 9.61; H21 8.09 12.37 6.36; H22 9.82 12.19 6.70; H23 9.08 13.81 6.69; H24 7.40 14.73 8.68; H25 6.28 13.36 8.41; H26 6.88 13.69 10.04; H27 9.68 13.26 10.68; H28 10.05 14.35 9.32; H29 10.82 12.75 9.42"}, {"state": "ZnCl₂", "formula": "ZnCl₂", "bonded_neighbours_Å": {"Zn1": "Cl3 2.05, Cl2 2.05"}, "bader_charges_e": {"Zn1": 1.09, "Cl3": -0.55}}, {"state": "the surface without its Zn atom and 2 Cl, with its other metal atoms free to change sites", "formula": "Zn₂₃Cl₄₆", "other_starts_relaxed_by_dft_lie_higher_by_eV": [0.44, 0.49], "bonded_neighbours_Å": {"Zn15": "Cl60 2.26, Cl59 2.27, Cl39 2.27, Cl40 2.28", "Cl60": "Zn20 2.25, Zn15 2.26", "Cl59": "Zn15 2.27, Zn19 2.27", "Zn20": "Cl60 2.25, Cl47 2.27, Cl49 2.27, Cl46 2.28", "Zn11": "Cl43 2.25, Cl45 2.27, Cl52 2.28, Cl56 2.31", "Cl45": "Zn10 2.27, Zn11 2.27", "Zn14": "Cl48 2.27, Cl38 2.28, Cl61 2.30, Cl58 2.31", "Zn10": "Cl51 2.25, Cl32 2.26, Cl45 2.27, Cl33 2.27"}, "gap_eV": {"r²SCAN+rVV10": 3.81, "HSE06-D3(BJ)": 4.74}, "dipole_e_Å": 0.57}]}, "run_times": ["r²SCAN+rVV10 relaxation in our DFT code, with the learned potential PET-MAD choosing the steps, 18 runs (69 to 98 atoms): 26 to 232 s each on 16 vCPUs (AMD EPYC, Intel Xeon).", "r²SCAN+rVV10 single point in our DFT code, with a search for lower electronic states, 18 runs (69 to 98 atoms): 45 to 245 s each on 16 vCPUs (AMD EPYC, AMD EPYC 9755, Intel Xeon, Intel Xeon 6975P-C).", "search for low forms with the learned potential PET-MAD and D3(BJ), 7 runs (69 to 98 atoms): 758 to 3,080 s each on 16 vCPUs (AMD EPYC, Intel Xeon).", "search for low forms with the learned potential PET-MAD and D3(BJ) (72 atoms): 1,075 s on 32 vCPUs (AMD EPYC).", "rev-vdW-DF2 single point in our DFT code, with a search for lower electronic states, 5 runs (69 to 98 atoms): 39 to 194 s each on 16 vCPUs (AMD EPYC, Intel Xeon).", "RPBE single point in our DFT code, with a search for lower electronic states, 5 runs (69 to 98 atoms): 20 to 63 s each on 16 vCPUs (AMD EPYC, Intel Xeon).", "HSE06-D3(BJ) single point in our DFT code, with a search for lower electronic states (72 atoms): 16 s on one H100.", "ωB97M-V single point in our DFT code, with a search for lower electronic states, 2 runs (69 to 72 atoms): 34 to 36 s each on one H200.", "HSE06-D3(BJ) single point in our DFT code, with a search for lower electronic states, 3 runs (69 to 98 atoms): 200 to 458 s each on 16 vCPUs (AMD EPYC, Intel Xeon).", "a run of our DFT code that needed more memory, 2 runs (85 to 98 atoms): 660 to 832 s each on 16 vCPUs (Intel Xeon).", "ωB97M-V single point in our DFT code, with a search for lower electronic states, 2 runs (85 to 98 atoms): 914 to 1,642 s each on 32 vCPUs (Intel Xeon).", "search for a molecule's low forms with the learned potential OrbMol-v2, 3 runs (3 to 29 atoms): 17 to 138 s each on 8 vCPUs (AMD EPYC).", "r²SCAN+rVV10 relaxation of a molecule in our DFT code, with the learned potential OrbMol-v2 choosing the steps, 3 runs (3 to 29 atoms): 16 to 68 s each on 16 vCPUs (AMD EPYC).", "r²SCAN+rVV10 single point of a molecule in our DFT code, with a search for lower electronic states, 2 runs (3 to 13 atoms): 38 to 41 s each on 8 vCPUs (AMD EPYC).", "rev-vdW-DF2 single point of a molecule in our DFT code, with a search for lower electronic states, 2 runs (3 to 13 atoms): 22 to 23 s each on 8 vCPUs (AMD EPYC).", "RPBE single point of a molecule in our DFT code, with a search for lower electronic states, 2 runs (3 to 13 atoms): 10 to 13 s each on 8 vCPUs (AMD EPYC).", "HSE06-D3(BJ) single point of a molecule in our DFT code, with a search for lower electronic states, 2 runs (3 to 13 atoms): 24 to 32 s each on 8 vCPUs (AMD EPYC).", "ωB97M-V single point of a molecule in our DFT code, with a search for lower electronic states, 2 runs (3 to 13 atoms): 72 to 83 s each on 8 vCPUs (AMD EPYC).", "ωB97M-V single point in our DFT code, with a search for lower electronic states (69 atoms): 724 s on 16 vCPUs (AMD EPYC).", "r²SCAN+rVV10 single point of a molecule in our DFT code, with a search for lower electronic states (29 atoms): 41 s on 16 vCPUs (AMD EPYC).", "rev-vdW-DF2 single point of a molecule in our DFT code, with a search for lower electronic states (29 atoms): 42 s on 16 vCPUs (AMD EPYC).", "RPBE single point of a molecule in our DFT code, with a search for lower electronic states (29 atoms): 23 s on 16 vCPUs (Intel Xeon).", "HSE06-D3(BJ) single point of a molecule in our DFT code, with a search for lower electronic states (29 atoms): 11 s on one H200.", "ωB97M-V single point of a molecule in our DFT code, with a search for lower electronic states (29 atoms): 22 s on one H200.", "HSE06-D3(BJ) single point in our DFT code, with a search for lower electronic states (69 atoms): 14 s on one H200.", "r²SCAN+rVV10 single point of the bulk crystal in our DFT code, with a search for lower electronic states (12 atoms): 8 s on 16 vCPUs (AMD EPYC).", "rev-vdW-DF2 single point of the bulk crystal in our DFT code, with a search for lower electronic states (12 atoms): 7 s on 16 vCPUs (AMD EPYC).", "RPBE single point of the bulk crystal in our DFT code, with a search for lower electronic states (12 atoms): 6 s on 16 vCPUs (AMD EPYC).", "HSE06-D3(BJ) single point of the bulk crystal in our DFT code, with a search for lower electronic states (12 atoms): 15 s on one H200.", "ωB97M-V single point of the bulk crystal in our DFT code, with a search for lower electronic states (12 atoms): 20 s on one H200."]}